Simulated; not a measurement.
{"formula": "Hf6RhIn2", "space_group": "P-62m", "property": "plasma frequency and Fermi velocity", "method": {"name": "r²SCAN", "program": "The DFT code and BoltzTraP2 26.3.1", "known_error": "In our tests on 28 metals, its plasma frequencies missed the measured ones by 13% in the median and were mostly too high, most of all in the magnets Fe and FeSn, at 1.7 and 2.6 times the measured."}, "notes": ["BoltzTraP2 interpolated the bands from 266 irreducible k-points. The sums over the Fermi surface are at 300 K, without spin–orbit coupling. The plasma frequency is Drude's, unscreened. All electrons are taken to have one mean free path λ, which isn't calculated. Correlations that make electrons heavier are left out."], "structure": {"cell": {"a": 8.09, "c": 3.372}, "sites": [["Hf", "3f", 0.3906, 0, 0], ["Hf", "3g", 0.7469, 0, 0.5], ["Rh", "1a", 0, 0, 0], ["In", "2d", "1/3", "2/3", 0.5]], "relaxed_in": "r²SCAN", "starting_structure": "a calculated one from the Alexandria database"}, "values": {"plasma_frequency_eV": 3.45, "rms_fermi_velocity_1e5_m_per_s": 3.18, "resistivity_times_mean_free_path_1e-16_ohm_m2": 14.6, "lowest_plasma_frequency_eV": 1.94, "highest_plasma_frequency_eV": 5.31, "resistivity_times_mean_free_path_along_best_axis_1e-16_ohm_m2": 7.03, "resistivity_times_mean_free_path_along_worst_axis_1e-16_ohm_m2": 31.8}, "ground_state": {"method": "r²SCAN", "program": "dft", "energy_above_hull_meV_per_atom": 5, "magnetic_order": "none"}, "notes_on_the_results": {"notes": ["The plasma frequency is 1.94 eV in the ab plane and 5.31 along c, with a root mean square of 3.45. On their own k-mesh, these sums have 0.96 states per eV and atom at the Fermi level.", "The resistivity times λ is 31.8 × 10⁻¹⁶ Ω m² in the ab plane and 7.03 along c, with a harmonic mean of 14.6."]}, "run_times": {"this_property": ["r²SCAN single point with band energies, 2 runs (9 atoms, 300 k-points): 31 s (bands at 56 k-points) and 51 s (bands at 100 k-points) on 4 vCPUs (Intel Xeon).", "r²SCAN single point with band energies, 3 runs (9 atoms, 300 k-points): from 24 s (bands at 320 k-points) to 29 s (bands at 266 k-points) on 16 vCPUs, summing to 82 s.", "BoltzTraP2, band interpolation and Boltzmann transport, 3 runs (9 atoms, 9 bands): from 4 s (100 irreducible k-points) to 5 s (266 irreducible k-points) on 4 vCPUs (AMD EPYC), summing to 14 s.", "Together these used 28 vCPU-minutes."]}}